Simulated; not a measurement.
{"formula": "Sr2CrNbO6", "space_group": "C2/m", "property": "band gap and magnetic moments under pressure", "method": {"name": "r²SCAN+U (U = 1 eV on Cr), from cells of slightly less and more volume with the shape and atoms relaxed, at 0 K", "program": "dft", "known_error": "In our tests of r²SCAN on nine mostly stiff crystals without moments, the gap's dE/d ln V was on average 1.0 eV from the measured one and its dE/dP 7 meV per GPa, though a soft crystal's error per GPa can be many times that, and those tests say nothing of a magnet's slopes."}, "notes": ["The remaining notes are on the crystal's structure and ground state.", "In our tests on oxides, the gap in r²SCAN with a U missed measured ones by 0.5 eV on average, and was about as often too wide as too narrow.", "r²SCAN+U can choose the wrong magnetic order, or give one to a crystal that really has none."], "caution": "Some of these results are doubtful; see the notes after them.", "structure": {"cell": {"a": 9.654, "b": 5.572, "c": 5.594, "beta": 125.39}, "sites": [["Sr", "4i", 0.2503, 0, 0.7516], ["Cr", "2a", 0, 0, 0], ["Nb", "2d", 0, 0.5, 0.5], ["O", "4i", 0.2501, 0, 0.2887], ["O", "8j", 0.0198, 0.2499, 0.7696]], "relaxed_in": "r²SCAN+U (U = 1 eV on Cr)", "starting_structure": "a calculated one from the Alexandria database"}, "values": {"gap_slope_with_pressure_meV_per_GPa": null, "gap_slope_with_log_volume_eV": null, "least_direct_gap_slope_with_log_volume_eV": null, "log_moment_slope_with_log_volume": null, "hydrostatic_bulk_modulus_GPa": null}, "ground_state": {"method": "r²SCAN+U", "program": "dft", "energy_above_hull_meV_per_atom": 0, "band_gap_eV": 2.22, "magnetic_order": "antiferromagnetic"}, "notes_on_the_results": {"notes": ["Under pressure the cell's shape doesn't follow smoothly, so the numbers that follow may be far off, and don't count as results. With 2% less and more volume (steps of 0.02 in ln V), and the shape and atoms relaxed, in the same magnetic order, the pressure changes by +12.39 and −15.54 GPa, which is a bulk modulus of 698 GPa. Each 1% of volume changes a by 0.06%, b by 0.51% and c by 1.35%, and the angles too. The r²SCAN+U gap changes by −7 meV when squeezed and by +83 meV when stretched. Those make no single slope. The squeezed side alone gives a dE/d ln V of 0.36 eV and the stretched side 4.15, and neither counts as a result. The least direct gap changes by −146 meV when squeezed and by +115 meV when stretched. Those make no single slope. The squeezed side alone gives a dE/d ln V of 7.32 eV and the stretched side 5.75, and neither counts as a result. The integral of the spin density's size, which is 0.31 μB per atom, changes by −0.21% when squeezed and by +0.81% when stretched. Those make no single slope, as where the spin state changes. The squeezed side alone gives a d ln m/d ln V of 0.11 and the stretched side 0.41, and neither counts as a result.", "Its elastic constants didn't settle whether the structure is mechanically stable, and these results are for it with its symmetry kept."]}, "run_times": {"this_property": ["r²SCAN+U relaxation in a fixed cell, 11 runs (20 atoms, 150 k-points, spin-polarised): from 49 s (5 steps) to 3.8 min (12 steps) on 16 vCPUs, summing to 16 min.", "r²SCAN+U single point with band energies, 3 runs (20 atoms, 150 k-points, spin-polarised): from 26 s (bands at 68 k-points) to 36 s (bands at 64 k-points) on 16 vCPUs (AMD EPYC), summing to 92 s.", "Together these used 4.6 vCPU-hours."]}}